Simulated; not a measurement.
{"formula": "Hf2N2S", "space_group": "P-3m1", "property": "point defect", "of": {"defect": "Nb on Hf's site"}, "method": {"name": "HSE06 supercell at one k-point, with the atoms held where r²SCAN left them after a search in PBEsol, and corrected for its size", "program": "VASP 6.6.1, with our DFT code for the band gap and the permittivities, and pydefect 0.10.1 for the correction"}, "notes": ["Charges from +1 to −1 were calculated, in a supercell of 60 atoms whose images lie 9.6 Å apart. There, at one mean-value k-point, away from Γ, VASP relaxed eleven defect structures with PBEsol, and then, with r²SCAN, the best at each charge that the defect held. A relaxation stops, often at its first step in the second functional, once it is predicted to gain under 4 meV more in the first or 8 meV in the second, and that gain is counted. One that runs out of steps may have up to 50 meV left. The size correction (after Kumagai and Oba) uses a static permittivity of 21 to 25 by axis.", "Where Nb has a partly filled d or f shell, its levels are less sure, since its structures and spins come from semilocal functionals, and a hybrid too can misplace such a shell.", "Only the nearest neighbours are listed, so longer bonds may be left out.", "The remaining notes are on the crystal's structure and ground state.", "A real form can lie above another if it is made at high pressure or temperature. DFT can also misrank two forms, as r²SCAN puts rutile above anatase, and hcp Co above bcc.", "The gap in r²SCAN is typically 20 to 30% too narrow, by our tests."], "caution": "The crystal's structure or ground state is in some doubt; see the notes after the results.", "values": {"host_band_gap_eV": 1.76, "stable_charges": [1, 0], "further_charges_may_be_stable": true, "transition_levels": [{"charges": "+1/0", "above_valence_band_eV": 1.67, "below_conduction_band_eV": 0.09}]}, "structure": {"cell": {"a": 3.579, "c": 6.418}, "sites": [["Hf", "2d", "1/3", "2/3", 0.2966], ["N", "2d", "1/3", "2/3", 0.6342], ["S", "1a", 0, 0, 0]], "relaxed_in": "r²SCAN", "starting_structure": "a calculated one from the Materials Project"}, "ground_state": {"method": "r²SCAN", "program": "our DFT code", "energy_above_hull_meV_per_atom": 15, "magnetic_order": "none"}, "notes_on_the_results": {"notes": ["VASP then ran HSE06 on four of the defect's structures and on the perfect cell, with the atoms held. Those are the states that were stable in r²SCAN or might become so, with any other spin that lay lowest in PBEsol but that neither of the two could hold, and the hybrid hasn't tested any other charge. The valence-band top is the perfect cell's highest level, moved by r²SCAN's step from its k-point to the true top, and the gap of 1.8 eV is HSE06's by our DFT code. These values leave out spin–orbit coupling, which hardly changes the ground state's gap.", "As the Fermi level rises through the gap, the defect's charge goes from +1 to 0. (+1/0) lies 1.67 eV above the valence-band top and 0.09 eV below the conduction-band bottom. No negative state was found to be stable in the gap (but no starting structure put a second electron into the first one's distortion).", "Counting from the valence-band top, the study from r²SCAN's energies, in the same gap, has (+1/0) at 1.68 eV. That study's energy at a charge of 0 isn't plain r²SCAN's, whose self-interaction tends to spread a carrier. The trapped electron's energy is taken from its orbital, as calculated in the same structure without that carrier.", "At a charge of +1, it has 4 N at 2.03 to 2.11 Å and 3 S at 2.81 Å, where Hf had 4 N at 2.11 to 2.17 Å and 3 S at 2.81 Å. At a charge of 0, with one unpaired electron and 80% of the atoms' spin on one Nb, it has 4 N at 2.09 to 2.17 Å and 3 S at 2.77 to 2.81 Å, where Hf had 4 N at 2.11 to 2.17 Å and 3 S at 2.81 Å.", "The remaining notes are on the crystal's structure and ground state.", "The crystal lies 15 meV per atom above another structure of this formula, one built by analogy with a form of Zr₂N₂S, in space group P6_3/mmc."], "on_the_method": {"known_error": "Twenty donors' levels were 0.13 eV from measured ones on average, but the eight deeper than 0.1 eV were 0.3 off and the worst 1.2."}}, "run_times": {"this_property": ["Our DFT code, r²SCAN single point (5 atoms, 196 k-points): 5 s on 4 vCPUs (AMD EPYC).", "Our DFT code, HSE06 single point (5 atoms, 243 k-points): 13 s on 16 vCPUs (AMD EPYC).", "Our DFT code, r²SCAN single point with band energies (5 atoms, 320 k-points, bands at 4 k-points): 5 s on 4 vCPUs (AMD EPYC).", "Our DFT code, r²SCAN DFPT Γ-point phonons, permittivity and Born charges with their ground state (5 atoms, 243 k-points, further k-points of its own for the field's response): 32 s on 4 vCPUs (AMD EPYC).", "pydefect, finite-size charge corrections, 18 runs: 2 to 4 s each on 4 vCPUs (AMD EPYC), summing to 47 s.", "Its runs, timed or not, include those on the perfect crystal, and the semilocal search for the defect's structures."]}}